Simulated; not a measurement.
{"series": "water at one passivated site (at H110, a dangling bond on Si, backed by three Si) in a stack of SiO₂ on strained Si₀.₇₅Ge₀.₂₅(001), by the passivant", "what_changes": "the passivant", "about": "These values are gathered from the members' own records, and the series may have further members that aren't given here. A pair of members is compared in the methods that have both. The methods disagree on it if two put it in opposite orders, each by more than any stated margin, and it's otherwise too close to tell if one is within that margin. Signs are counted likewise. A percentage is null where the mean size is within the margin. Agreement between methods doesn't show that they're right.", "quantities": [{"quantity": "the barrier from the start, in eV", "methods_and_checks": [{"for": ["F"], "about": "Plane-wave PAW DFT, with waves that fade out about a cutoff of 510 eV and end at 561, the one k-point (¼, ¼, ¼) and 0.01 eV of Gaussian smearing. A learned potential proposed each route, and r²SCAN and HSE06 each relaxed its ends and its elastic band, unless a member's note says otherwise. The other hybrids are single points on HSE06's path, and the other functionals on r²SCAN's. Each member has its own lowest route, so the partner atoms can differ, as well as what the series changes. A route has a start and an end. Each is this route's own local minimum, with the reactants or the products side by side, and their lowest form can lie well under it. A site alone was relaxed once from the clean stack's structure, with no search for lower forms. Against 10 measured activation energies of H₂'s reaction with dangling bonds and of the H's loss, with zero-point terms, HSE06 was 0.35 eV off on average (16% of their size). That missed our marks, but beat predicting no change between like cases. The others' mean misses were: HISS 0.36 eV (17%), r²SCAN 0.39 eV (18%). At the Si and Ge of a channel, its barriers counted from H₂ in the gas were on average 0.33 eV too low (21%), and its energies to free an H atom 0.48 eV too high (18%). Some of the measured barriers count from H₂ dissolved in the oxide, which could move that first error by 0.1 eV (6%) either way. Those are all in Si, SiGe, SiC or SiO₂, and no other material's, passivant's or step's energy was checked. On SiO₂ on strained Si₀.₇₅Ge₀.₂₅(001): The disorder of so small a cell leaves a built-in field of about 0.5 V/nm in the film, in HSE06, which shifts its levels with depth. The alloy's order has two planes of pure Si and two of half Ge in turn, which a trend with depth will follow. The three planes beside interface 2 have no Ge."}, {"for": ["H"], "about": "Plane-wave PAW DFT, with waves that fade out about a cutoff of 510 eV and end at 561, the one k-point (¼, ¼, ¼) and 0.01 eV of Gaussian smearing. A learned potential proposed each route, and r²SCAN and HSE06 each relaxed its ends and its elastic band, unless a member's note says otherwise. The other hybrids are single points on HSE06's path, and the other functionals on r²SCAN's. Each member has its own lowest route, so the partner atoms can differ, as well as what the series changes. A route has a start and an end. Each is this route's own local minimum, with the reactants or the products side by side, and their lowest form can lie well under it. Against 10 measured activation energies of H₂'s reaction with dangling bonds and of the H's loss, with zero-point terms, HSE06 was 0.35 eV off on average (16% of their size). That missed our marks, but beat predicting no change between like cases. The others' mean misses were: HISS 0.36 eV (17%), r²SCAN 0.39 eV (18%). At the Si and Ge of a channel, its barriers counted from H₂ in the gas were on average 0.33 eV too low (21%), and its energies to free an H atom 0.48 eV too high (18%). Some of the measured barriers count from H₂ dissolved in the oxide, which could move that first error by 0.1 eV (6%) either way. Those are all in Si, SiGe, SiC or SiO₂, and no other material's, passivant's or step's energy was checked. On SiO₂ on strained Si₀.₇₅Ge₀.₂₅(001): The disorder of so small a cell leaves a built-in field of about 0.5 V/nm in the film, in HSE06, which shifts its levels with depth. The alloy's order has two planes of pure Si and two of half Ge in turn, which a trend with depth will follow. The three planes beside interface 2 have no Ge."}], "members": [{"member": "F", "note": "In HSE06 and r²SCAN an atom over 5 Å away moves by over 0.4 Å between the ends, so the energies may include a change in the stack itself.", "HSE06": 0.69, "HISS": 0.72, "r²SCAN": 0.7, "r²SCAN+rVV10": 0.71, "RPBE": 0.66}, {"member": "H", "HSE06": 1.26, "HISS": 1.45, "r²SCAN": 1.22, "r²SCAN+rVV10": 1.21, "RPBE": 1.12}], "agreement": {"margin": 0.05, "all methods": {"on_each_member's_sign": {"agree": 2, "disagree": 0}, "on_each_pair's_order": {"agree": 1, "disagree": 0}}, "HISS against HSE06": {"on_each_member's_sign": {"agree": 2, "disagree": 0}, "on_each_pair's_order": {"agree": 1, "disagree": 0}, "mean_difference": 0.11, "mean_absolute_difference_as_percent_of_the_mean_size": 11.3, "mean_absolute_difference_in_changes_between_members_as_percent_of_their_mean_size": 28.1}, "r²SCAN against HSE06": {"on_each_member's_sign": {"agree": 2, "disagree": 0}, "on_each_pair's_order": {"agree": 1, "disagree": 0}, "mean_difference": -0.015, "mean_absolute_difference_as_percent_of_the_mean_size": 2.6, "mean_absolute_difference_in_changes_between_members_as_percent_of_their_mean_size": 8.8}, "r²SCAN+rVV10 against HSE06": {"on_each_member's_sign": {"agree": 2, "disagree": 0}, "on_each_pair's_order": {"agree": 1, "disagree": 0}, "mean_difference": -0.015, "mean_absolute_difference_as_percent_of_the_mean_size": 3.6, "mean_absolute_difference_in_changes_between_members_as_percent_of_their_mean_size": 12.3}, "RPBE against HSE06": {"on_each_member's_sign": {"agree": 2, "disagree": 0}, "on_each_pair's_order": {"agree": 1, "disagree": 0}, "mean_difference": -0.085, "mean_absolute_difference_as_percent_of_the_mean_size": 8.7, "mean_absolute_difference_in_changes_between_members_as_percent_of_their_mean_size": 19.3}}}, {"quantity": "the reverse barrier, in eV", "methods_and_checks": [{"for": ["F"], "about": "Plane-wave PAW DFT, with waves that fade out about a cutoff of 510 eV and end at 561, the one k-point (¼, ¼, ¼) and 0.01 eV of Gaussian smearing. A learned potential proposed each route, and r²SCAN and HSE06 each relaxed its ends and its elastic band, unless a member's note says otherwise. The other hybrids are single points on HSE06's path, and the other functionals on r²SCAN's. Each member has its own lowest route, so the partner atoms can differ, as well as what the series changes. A route has a start and an end. Each is this route's own local minimum, with the reactants or the products side by side, and their lowest form can lie well under it. A site alone was relaxed once from the clean stack's structure, with no search for lower forms. Against 10 measured activation energies of H₂'s reaction with dangling bonds and of the H's loss, with zero-point terms, HSE06 was 0.35 eV off on average (16% of their size). That missed our marks, but beat predicting no change between like cases. The others' mean misses were: HISS 0.36 eV (17%), r²SCAN 0.39 eV (18%). At the Si and Ge of a channel, its barriers counted from H₂ in the gas were on average 0.33 eV too low (21%), and its energies to free an H atom 0.48 eV too high (18%). Some of the measured barriers count from H₂ dissolved in the oxide, which could move that first error by 0.1 eV (6%) either way. Those are all in Si, SiGe, SiC or SiO₂, and no other material's, passivant's or step's energy was checked. On SiO₂ on strained Si₀.₇₅Ge₀.₂₅(001): The disorder of so small a cell leaves a built-in field of about 0.5 V/nm in the film, in HSE06, which shifts its levels with depth. The alloy's order has two planes of pure Si and two of half Ge in turn, which a trend with depth will follow. The three planes beside interface 2 have no Ge."}, {"for": ["H"], "about": "Plane-wave PAW DFT, with waves that fade out about a cutoff of 510 eV and end at 561, the one k-point (¼, ¼, ¼) and 0.01 eV of Gaussian smearing. A learned potential proposed each route, and r²SCAN and HSE06 each relaxed its ends and its elastic band, unless a member's note says otherwise. The other hybrids are single points on HSE06's path, and the other functionals on r²SCAN's. Each member has its own lowest route, so the partner atoms can differ, as well as what the series changes. A route has a start and an end. Each is this route's own local minimum, with the reactants or the products side by side, and their lowest form can lie well under it. Against 10 measured activation energies of H₂'s reaction with dangling bonds and of the H's loss, with zero-point terms, HSE06 was 0.35 eV off on average (16% of their size). That missed our marks, but beat predicting no change between like cases. The others' mean misses were: HISS 0.36 eV (17%), r²SCAN 0.39 eV (18%). At the Si and Ge of a channel, its barriers counted from H₂ in the gas were on average 0.33 eV too low (21%), and its energies to free an H atom 0.48 eV too high (18%). Some of the measured barriers count from H₂ dissolved in the oxide, which could move that first error by 0.1 eV (6%) either way. Those are all in Si, SiGe, SiC or SiO₂, and no other material's, passivant's or step's energy was checked. On SiO₂ on strained Si₀.₇₅Ge₀.₂₅(001): The disorder of so small a cell leaves a built-in field of about 0.5 V/nm in the film, in HSE06, which shifts its levels with depth. The alloy's order has two planes of pure Si and two of half Ge in turn, which a trend with depth will follow. The three planes beside interface 2 have no Ge."}], "members": [{"member": "F", "note": "In HSE06 and r²SCAN an atom over 5 Å away moves by over 0.4 Å between the ends, so the energies may include a change in the stack itself.", "HSE06": 0.39, "HISS": 0.41, "r²SCAN": 0.38, "r²SCAN+rVV10": 0.38, "RPBE": 0.31}, {"member": "H", "HSE06": 1.41, "HISS": 1.57, "r²SCAN": 1.42, "r²SCAN+rVV10": 1.41, "RPBE": 1.35}], "agreement": {"margin": 0.05, "all methods": {"on_each_member's_sign": {"agree": 2, "disagree": 0}, "on_each_pair's_order": {"agree": 1, "disagree": 0}}, "HISS against HSE06": {"on_each_member's_sign": {"agree": 2, "disagree": 0}, "on_each_pair's_order": {"agree": 1, "disagree": 0}, "mean_difference": 0.09, "mean_absolute_difference_as_percent_of_the_mean_size": 10.0, "mean_absolute_difference_in_changes_between_members_as_percent_of_their_mean_size": 13.7}, "r²SCAN against HSE06": {"on_each_member's_sign": {"agree": 2, "disagree": 0}, "on_each_pair's_order": {"agree": 1, "disagree": 0}, "mean_difference": 0.0, "mean_absolute_difference_as_percent_of_the_mean_size": 1.1, "mean_absolute_difference_in_changes_between_members_as_percent_of_their_mean_size": 2.0}, "r²SCAN+rVV10 against HSE06": {"on_each_member's_sign": {"agree": 2, "disagree": 0}, "on_each_pair's_order": {"agree": 1, "disagree": 0}, "mean_difference": -0.005, "mean_absolute_difference_as_percent_of_the_mean_size": 0.6, "mean_absolute_difference_in_changes_between_members_as_percent_of_their_mean_size": 1.0}, "RPBE against HSE06": {"on_each_member's_sign": {"agree": 2, "disagree": 0}, "on_each_pair's_order": {"agree": 1, "disagree": 0}, "mean_difference": -0.07, "mean_absolute_difference_as_percent_of_the_mean_size": 7.8, "mean_absolute_difference_in_changes_between_members_as_percent_of_their_mean_size": 2.0}}}, {"quantity": "the reaction energy, in eV", "methods_and_checks": [{"for": ["F"], "about": "Plane-wave PAW DFT, with waves that fade out about a cutoff of 510 eV and end at 561, the one k-point (¼, ¼, ¼) and 0.01 eV of Gaussian smearing. A learned potential proposed each route, and r²SCAN and HSE06 each relaxed its ends and its elastic band, unless a member's note says otherwise. The other hybrids are single points on HSE06's path, and the other functionals on r²SCAN's. Each member has its own lowest route, so the partner atoms can differ, as well as what the series changes. A route has a start and an end. Each is this route's own local minimum, with the reactants or the products side by side, and their lowest form can lie well under it. A site alone was relaxed once from the clean stack's structure, with no search for lower forms. Against 10 measured activation energies of H₂'s reaction with dangling bonds and of the H's loss, with zero-point terms, HSE06 was 0.35 eV off on average (16% of their size). That missed our marks, but beat predicting no change between like cases. The others' mean misses were: HISS 0.36 eV (17%), r²SCAN 0.39 eV (18%). At the Si and Ge of a channel, its barriers counted from H₂ in the gas were on average 0.33 eV too low (21%), and its energies to free an H atom 0.48 eV too high (18%). Some of the measured barriers count from H₂ dissolved in the oxide, which could move that first error by 0.1 eV (6%) either way. Those are all in Si, SiGe, SiC or SiO₂, and no other material's, passivant's or step's energy was checked. On SiO₂ on strained Si₀.₇₅Ge₀.₂₅(001): The disorder of so small a cell leaves a built-in field of about 0.5 V/nm in the film, in HSE06, which shifts its levels with depth. The alloy's order has two planes of pure Si and two of half Ge in turn, which a trend with depth will follow. The three planes beside interface 2 have no Ge."}, {"for": ["H"], "about": "Plane-wave PAW DFT, with waves that fade out about a cutoff of 510 eV and end at 561, the one k-point (¼, ¼, ¼) and 0.01 eV of Gaussian smearing. A learned potential proposed each route, and r²SCAN and HSE06 each relaxed its ends and its elastic band, unless a member's note says otherwise. The other hybrids are single points on HSE06's path, and the other functionals on r²SCAN's. Each member has its own lowest route, so the partner atoms can differ, as well as what the series changes. A route has a start and an end. Each is this route's own local minimum, with the reactants or the products side by side, and their lowest form can lie well under it. Against 10 measured activation energies of H₂'s reaction with dangling bonds and of the H's loss, with zero-point terms, HSE06 was 0.35 eV off on average (16% of their size). That missed our marks, but beat predicting no change between like cases. The others' mean misses were: HISS 0.36 eV (17%), r²SCAN 0.39 eV (18%). At the Si and Ge of a channel, its barriers counted from H₂ in the gas were on average 0.33 eV too low (21%), and its energies to free an H atom 0.48 eV too high (18%). Some of the measured barriers count from H₂ dissolved in the oxide, which could move that first error by 0.1 eV (6%) either way. Those are all in Si, SiGe, SiC or SiO₂, and no other material's, passivant's or step's energy was checked. On SiO₂ on strained Si₀.₇₅Ge₀.₂₅(001): The disorder of so small a cell leaves a built-in field of about 0.5 V/nm in the film, in HSE06, which shifts its levels with depth. The alloy's order has two planes of pure Si and two of half Ge in turn, which a trend with depth will follow. The three planes beside interface 2 have no Ge."}], "members": [{"member": "F", "note": "In HSE06 and r²SCAN an atom over 5 Å away moves by over 0.4 Å between the ends, so the energies may include a change in the stack itself.", "HSE06": 0.3, "HISS": 0.31, "r²SCAN": 0.32, "r²SCAN+rVV10": 0.33, "RPBE": 0.35}, {"member": "H", "HSE06": -0.15, "HISS": -0.12, "r²SCAN": -0.19, "r²SCAN+rVV10": -0.19, "RPBE": -0.23}], "agreement": {"margin": 0.05, "all methods": {"on_each_member's_sign": {"agree": 2, "disagree": 0}, "on_each_pair's_order": {"agree": 1, "disagree": 0}}, "HISS against HSE06": {"on_each_member's_sign": {"agree": 2, "disagree": 0}, "on_each_pair's_order": {"agree": 1, "disagree": 0}, "mean_difference": 0.02, "mean_absolute_difference_as_percent_of_the_mean_size": 8.9, "mean_absolute_difference_in_changes_between_members_as_percent_of_their_mean_size": 4.4}, "r²SCAN against HSE06": {"on_each_member's_sign": {"agree": 2, "disagree": 0}, "on_each_pair's_order": {"agree": 1, "disagree": 0}, "mean_difference": -0.01, "mean_absolute_difference_as_percent_of_the_mean_size": 13.3, "mean_absolute_difference_in_changes_between_members_as_percent_of_their_mean_size": 13.3}, "r²SCAN+rVV10 against HSE06": {"on_each_member's_sign": {"agree": 2, "disagree": 0}, "on_each_pair's_order": {"agree": 1, "disagree": 0}, "mean_difference": -0.005, "mean_absolute_difference_as_percent_of_the_mean_size": 15.6, "mean_absolute_difference_in_changes_between_members_as_percent_of_their_mean_size": 15.6}, "RPBE against HSE06": {"on_each_member's_sign": {"agree": 2, "disagree": 0}, "on_each_pair's_order": {"agree": 1, "disagree": 0}, "mean_difference": -0.015, "mean_absolute_difference_as_percent_of_the_mean_size": 28.9, "mean_absolute_difference_in_changes_between_members_as_percent_of_their_mean_size": 28.9}}}, {"quantity": "the top's height over the separated reactants, with the site neutral, any molecule in the gas and any carrier at the band edge of Si₀.₇₅Ge₀.₂₅, in eV", "methods_and_checks": [{"for": ["F"], "about": "Plane-wave PAW DFT, with waves that fade out about a cutoff of 510 eV and end at 561, the one k-point (¼, ¼, ¼) and 0.01 eV of Gaussian smearing. A learned potential proposed each route, and r²SCAN and HSE06 each relaxed its ends and its elastic band, unless a member's note says otherwise. The other hybrids are single points on HSE06's path, and the other functionals on r²SCAN's. Each member has its own lowest route, so the partner atoms can differ, as well as what the series changes. A route has a start and an end. Each is this route's own local minimum, with the reactants or the products side by side, and their lowest form can lie well under it. A site alone was relaxed once from the clean stack's structure, with no search for lower forms. Against 10 measured activation energies of H₂'s reaction with dangling bonds and of the H's loss, with zero-point terms, HSE06 was 0.35 eV off on average (16% of their size). That missed our marks, but beat predicting no change between like cases. The others' mean misses were: HISS 0.36 eV (17%), r²SCAN 0.39 eV (18%). At the Si and Ge of a channel, its barriers counted from H₂ in the gas were on average 0.33 eV too low (21%), and its energies to free an H atom 0.48 eV too high (18%). Some of the measured barriers count from H₂ dissolved in the oxide, which could move that first error by 0.1 eV (6%) either way. Those are all in Si, SiGe, SiC or SiO₂, and no other material's, passivant's or step's energy was checked. On SiO₂ on strained Si₀.₇₅Ge₀.₂₅(001): The disorder of so small a cell leaves a built-in field of about 0.5 V/nm in the film, in HSE06, which shifts its levels with depth. The alloy's order has two planes of pure Si and two of half Ge in turn, which a trend with depth will follow. The three planes beside interface 2 have no Ge."}, {"for": ["H"], "about": "Plane-wave PAW DFT, with waves that fade out about a cutoff of 510 eV and end at 561, the one k-point (¼, ¼, ¼) and 0.01 eV of Gaussian smearing. A learned potential proposed each route, and r²SCAN and HSE06 each relaxed its ends and its elastic band, unless a member's note says otherwise. The other hybrids are single points on HSE06's path, and the other functionals on r²SCAN's. Each member has its own lowest route, so the partner atoms can differ, as well as what the series changes. A route has a start and an end. Each is this route's own local minimum, with the reactants or the products side by side, and their lowest form can lie well under it. Against 10 measured activation energies of H₂'s reaction with dangling bonds and of the H's loss, with zero-point terms, HSE06 was 0.35 eV off on average (16% of their size). That missed our marks, but beat predicting no change between like cases. The others' mean misses were: HISS 0.36 eV (17%), r²SCAN 0.39 eV (18%). At the Si and Ge of a channel, its barriers counted from H₂ in the gas were on average 0.33 eV too low (21%), and its energies to free an H atom 0.48 eV too high (18%). Some of the measured barriers count from H₂ dissolved in the oxide, which could move that first error by 0.1 eV (6%) either way. Those are all in Si, SiGe, SiC or SiO₂, and no other material's, passivant's or step's energy was checked. On SiO₂ on strained Si₀.₇₅Ge₀.₂₅(001): The disorder of so small a cell leaves a built-in field of about 0.5 V/nm in the film, in HSE06, which shifts its levels with depth. The alloy's order has two planes of pure Si and two of half Ge in turn, which a trend with depth will follow. The three planes beside interface 2 have no Ge."}], "members": [{"member": "F", "note": "In HSE06 and r²SCAN an atom over 5 Å away moves by over 0.4 Å between the ends, so the energies may include a change in the stack itself.", "HSE06": 1.37, "HISS": 1.38, "r²SCAN": 1.13, "r²SCAN+rVV10": 0.91, "RPBE": 1.78}, {"member": "H", "HSE06": 1.74, "HISS": 1.83, "r²SCAN": 1.46, "r²SCAN+rVV10": 1.25, "RPBE": 2.07}], "agreement": {"margin": 0.05, "all methods": {"on_each_member's_sign": {"agree": 2, "disagree": 0}, "on_each_pair's_order": {"agree": 1, "disagree": 0}}, "HISS against HSE06": {"on_each_member's_sign": {"agree": 2, "disagree": 0}, "on_each_pair's_order": {"agree": 1, "disagree": 0}, "mean_difference": 0.05, "mean_absolute_difference_as_percent_of_the_mean_size": 3.2, "mean_absolute_difference_in_changes_between_members_as_percent_of_their_mean_size": 21.6}, "r²SCAN against HSE06": {"on_each_member's_sign": {"agree": 2, "disagree": 0}, "on_each_pair's_order": {"agree": 1, "disagree": 0}, "mean_difference": -0.26, "mean_absolute_difference_as_percent_of_the_mean_size": 16.7, "mean_absolute_difference_in_changes_between_members_as_percent_of_their_mean_size": 10.8}, "r²SCAN+rVV10 against HSE06": {"on_each_member's_sign": {"agree": 2, "disagree": 0}, "on_each_pair's_order": {"agree": 1, "disagree": 0}, "mean_difference": -0.475, "mean_absolute_difference_as_percent_of_the_mean_size": 30.5, "mean_absolute_difference_in_changes_between_members_as_percent_of_their_mean_size": 8.1}, "RPBE against HSE06": {"on_each_member's_sign": {"agree": 2, "disagree": 0}, "on_each_pair's_order": {"agree": 1, "disagree": 0}, "mean_difference": 0.37, "mean_absolute_difference_as_percent_of_the_mean_size": 23.8, "mean_absolute_difference_in_changes_between_members_as_percent_of_their_mean_size": 21.6}}}]}